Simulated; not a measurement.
{"formula": "YBi", "space_group": "Fm-3m", "property": "Bader charges", "method": {"name": "r²SCAN+rVV10, with Bader's analysis of the density", "program": "our DFT code", "known_error": "In our tests on over 100 crystals, our DFT code's and VASP's mean charges of an element differed by 0.01 e in the median, and by about 0.3 e at most, in perchlorates, where our DFT code's match a calculation with all the electrons."}, "notes": ["A Bader charge is not an oxidation state: in a salt it's usually smaller, and in an alloy it also counts how the atoms share the space.", "Our own script averages the atoms' charges, and gives any maximum of the density on a bond between two like atoms of a non-metal or metalloid to those atoms.", "Electrons between the atoms, as in an electride, count as an atom's unless the density has a maximum there.", "The values leave out spin–orbit coupling."], "values": {"mean_charges_e": {"Y": 1.71, "Bi": -1.71}, "mean_basin_volumes_Å3": {"Y": 17.5, "Bi": 44.8}}, "structure": {"cell": {"a": 6.293}, "sites": [["Y", "4a", 0, 0, 0], ["Bi", "4b", 0.5, 0.5, 0.5]], "relaxed_in": "r²SCAN+rVV10", "starting_structure": "a calculated one from the Materials Project"}, "ground_state": {"method": "r²SCAN+rVV10", "program": "our DFT code", "energy_above_hull_meV_per_atom": 0, "magnetic_order": "none"}, "notes_on_the_results": {"notes": ["The remaining notes are on the crystal's structure and ground state.", "Spin–orbit coupling takes the ground state's density of states at the Fermi level from 0.11 to 0.15 per eV per atom."]}, "run_times": {"this_property": ["Our DFT code, r²SCAN+rVV10 single point with Bader charges (2 atoms, 15×15×15 k-mesh): 4 s on 4 vCPUs (AMD EPYC)."]}}